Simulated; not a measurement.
{"formula": "Mg2Pt3Zn", "space_group": "Cmmm", "property": "orbital make-up of the electronic states", "method": {"name": "r²SCAN, with Löwdin's projections of the states", "program": "our DFT code", "known_error": "In our tests on 61 crystals, our DFT code and VASP agreed within 0.05 eV on a centre and 1 point on a share nine times in ten, but another choice of orbitals often changes a share by 10 to 60% of itself, and typically moves a centre by 0.1 eV, or by 0.3 for an early metal's d and 0.7 for a metal's p."}, "notes": ["Our DFT code projects the states on free atoms' orbitals, made orthogonal by Löwdin's method, and our own script averages over energy, so counts and shares are approximate.", "A shell's centre is the mean energy of the middle 80% of its filled states, over all its element's atoms, and its marks are the means around their 10% and 90% points. Its count includes its share of the bonds, so a formally empty shell has one too.", "In our tests against measurement (in arXiv:1505.05245 and arXiv:2007.11150), r²SCAN put the d states of Zn and Cd 1.6 to 3.2 eV too high.", "Energies are from the Fermi level, and states are counted down to −12 eV, or −17 for Zn 3d. A shell may have gaps between its marks, so its centre is a mean and needn't be a level. Weight in a distant band can pull a mark far out, and the centre too.", "Densities of states are of both spins, and are converged to about 5%, except beside narrow peaks and in dips. Those at the Fermi level are averaged over about 0.1 eV, so beside a steep edge they take in its tail.", "These states are calculated without spin–orbit coupling, which would split Pt 5d."], "caution": "Some of these results are doubtful; see the notes after them.", "values": {"filled_shells": {"Pt 5d": {"electrons_per_atom": 9.4, "centre_eV": -3.3, "lower_mark_eV": -5.2, "upper_mark_eV": -1.7}, "Zn 3d": {"electrons_per_atom": 10.0, "centre_eV": -7.33, "lower_mark_eV": -7.6, "upper_mark_eV": -6.2}}, "states_at_the_fermi_level_per_eV_per_atom": 0.21, "mean_states_per_eV_per_atom_in_ranges_from_the_fermi_level": {"−1.5 to 0 eV": 0.33, "−0.3 to 0 eV": 0.22, "0 to 0.3 eV": 0.19, "0 to 1.5 eV": 0.26}, "shares_at_the_fermi_level_percent": {"Pt 5d": 31, "Zn 3d": 1, "the rest": 68}, "states_at_the_fermi_level_per_eV_per_atom_of_its_element": {"Pt 5d": 0.13, "Zn 3d": 0.008}}, "structure": {"cell": {"a": 4.149, "b": 12.446, "c": 6.962}, "sites": [["Mg", "2a", 0, 0, 0], ["Mg", "2d", 0, 0, 0.5], ["Mg", "4i", 0, 0.3334, 0], ["Pt", "4l", 0, 0.5, 0.2553], ["Pt", "8n", 0, 0.1684, 0.2593], ["Zn", "4j", 0, 0.3343, 0.5]], "relaxed_in": "r²SCAN", "starting_structure": "a calculated one from the Alexandria database"}, "ground_state": {"method": "r²SCAN", "program": "our DFT code", "energy_above_hull_meV_per_atom": 2, "magnetic_order": "none"}, "notes_on_the_results": {"notes": ["Within 1.5 eV of the Fermi level the density of states, per eV and atom and averaged over about 0.1 eV, is highest (0.74) at the lower end of that range. Within 1.5 eV of the Fermi level it is lowest (0.18) at +0.40 eV.", "The rest of the states lies in shells that aren't named, such as most elements' outer s, or in no orbital, as between the atoms. At the Fermi level it is so large that the named shells are a poor description. Most metals' empty p shells aren't projected on, so their neighbours' counts and shares take in part of that weight."]}, "run_times": {"this_property": ["Our DFT code, r²SCAN single point with density of states (12 atoms, 405 k-points, 2,890-point k-mesh for the density of states): 49 s on 16 vCPUs (AMD EPYC)."]}}